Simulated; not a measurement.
{"formula": "BaLaMnSe4", "space_group": "Cmcm", "property": "lattice thermal conductivity", "of": {"temperature_K": 300}, "method": {"name": "harmonic phonons by finite displacements in r²SCAN+rVV10", "program": "Our DFT code for the forces and phonopy 4.13 for the interpolation, with our own scripts for the force constants and sums", "known_error": "In our tests of r²SCAN, 11 of 136 crystals with a measured structure had an imaginary mode, and in 7 crystals whose lowest mode was at 20i to 73i cm⁻¹, VASP's lay within 9 cm⁻¹ of it."}, "notes": ["The electrons are smeared by 0.15 eV, which weakens any anomaly that comes from the Fermi surface.", "The k-points can move a metal's low modes far: in our tests a denser mesh raised one by half in one metal, and made a large imaginary one real in another.", "The remaining notes are on the crystal's structure and ground state.", "Without a U, r²SCAN+rVV10 can turn an insulating sulfide or selenide with moments into a metal, as r²SCAN did GaV₄S₈ in our tests, though most such metals had no gap in HSE06 either.", "r²SCAN+rVV10 can give a metal moments that are too large, or that the real one lacks, and can choose the wrong order."], "caution": "Some of these results are doubtful; see the notes after them.", "values": {"conductivity_W_per_m_K": null}, "structure": {"cell": {"a": 6.85, "b": 15.811, "c": 6.919}, "sites": [["Ba", "4c", 0, 0.1076, 0.25], ["La", "4c", 0, 0.3828, 0.25], ["Mn", "4c", 0, 0.752, 0.25], ["Se", "4c", 0, 0.571, 0.25], ["Se", "4c", 0, 0.9118, 0.25], ["Se", "8d", 0.25, 0.25, 0]], "relaxed_in": "r²SCAN+rVV10", "starting_structure": "a calculated one from the Alexandria database"}, "ground_state": {"method": "r²SCAN+rVV10", "program": "our DFT code", "energy_above_hull_meV_per_atom": 112, "magnetic_order": "ferromagnetic"}, "notes_on_the_results": {"notes": ["No conductivity was calculated, since the Boltzmann equation needs every phonon to be real.", "The imaginary modes weren't calculated again with more k-points, although too few can make one where the bands are steep.", "There are imaginary modes at 6 of the 6 wavevectors that were calculated. The lowest calculated mode is 65i cm⁻¹ at Γ. It has 74% of its kinetic energy on Se and 26% on La, and moves the atoms mostly along c. Se moves furthest. So in r²SCAN the crystal would distort at 0 K, but that functional can invent such a mode in a magnetic metal. In our test it gave a stable ferromagnet (hcp Co) a mode of about 250i cm⁻¹ in two codes, where PBEsol has a real one at 266 cm⁻¹."]}, "run_times": {"this_property": ["Our DFT code, r²SCAN+rVV10 single point, 64 runs (spin-polarised): from 36 s (14 atoms, 128 k-points) to 4.5 min (28 atoms, 64 k-points) on 16 vCPUs, summing to 2.0 h.", "phonopy, phonon spectrum and thermal properties from given force constants (14 atoms): 2 s on 4 vCPUs (AMD EPYC).", "phonopy, phonon density of states from given force constants (14 atoms): 2 s on 4 vCPUs (AMD EPYC).", "Together these used 32 vCPU-hours."]}}